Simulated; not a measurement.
{"material": "amorphous Al₀.₈Zn₀.₂O₁.₄ on monolayer WS₂", "family": "amorphous insulators on monolayer channels", "design": {"channel": "WS2", "host": "Al", "guest": "Zn", "share": 0.2, "nitrogen": 0}, "what": "one periodic stack of amorphous Al₀.₈Zn₀.₂O₁.₄ and monolayer WS₂, with two interfaces", "formula": "Al48W12Zn12H8O88S24", "method": "A stack is periodic, with one perfect trigonal prismatic sheet of 12 formula units between the two faces of a film of the insulator. The film was melted and quenched alone by the learned potential PET-MAD, with every mass set to 25 u, and four hydrogens on each face, which extra anions balance (two H₂O in an oxide). Restraints kept it within 21 Å, the anions apart, and each hydrogen on an anion near its face. That potential, with D3's dispersion, laid the sheet on the film and set the stack's height. Then r²SCAN+rVV10 relaxed its atoms for up to about eight steps at Γ, and r²SCAN at one other k-point lined up the sheet and the film's middle by the potentials at their atoms. The insulator's edges are medians over 6 cells of the glass alone, which PET-MAD quenched and r²SCAN relaxed. They are from PBE0 with 1/ε∞ of exact exchange, in one snapshot of PET-MAD's zero-point and 300 K vibrations. The sheet is cut from the 2H crystal, as r²SCAN+rVV10 relaxes that. Its edges are the free sheet's in HSE06, each moved as spin–orbit coupling moves r²SCAN's. The code is our DFT code, but for the crystal, the spin–orbit shifts and the glass's ε∞, which are VASP's.", "check_against_measurements": {"summary": "This method failed its check, against 20 barriers for holes by photoemission on MoS₂ and WS₂ of one or more layers. A change of insulator was 1.31 eV off (root mean square), where 0.5 was allowed and predicting no change gives 1.28. The values were 1.0 eV off, and the worst, one each of TiO₂ and ZnO, 2.5 eV. Three changes of channel on silica were 0.95 eV off, against 0.57. Six conduction edges by internal photoemission were from 0.4 eV too low to 1.4 eV too high. These figures are from before hydrogen was tethered to the anions in the melt. The channel's gap, which the barrier for electrons subtracts, is unchecked, as are the density, the permittivity and the bonds.", "properties": {}}, "caveats": ["The barriers rest on the dipoles of the film's faces, which the potential and the assumed amount of hydrogen set, and the standard errors leave that out. The potential feels no long-range field, and nothing keeps a film unpolarised. So a stack's barriers are for the film's middle, between faces whose own can differ by 2 eV. An insulator that is grown on a sheet may meet it quite differently, and its screening of the sheet's gap isn't included.", "A stack has a gap if r²SCAN gives it over 0.3 eV at its one k-point. The others are averaged in, and the mean is unsound if they are the majority.", "By our own rule, a cell is partly crystallised if its cations' strongest Bragg peak is over half a perfect crystal's. Glassy ones have 0.15 to 0.4 of it, and some lie between.", "The hybrid's gaps of these glasses can miss those of real films by about 2 eV either way. Silica's is 9.9 eV against a measured 8.9 (Afanas'ev and Stesmans, 2000).", "The quick quench leaves defects in some films, such as molecules of water, or silicon with under four anions."], "against_photoemission": "This very pair wasn't compared. In the check's Al₂O₃ on monolayer WS₂, the barrier for holes is 0.32 eV above one group's measured value. This design may miss by another amount.", "this_stack": {"electron_barrier_ev": 0.66, "hole_barrier_ev": 3.703, "r2scan_gap_at_one_k_point_ev": 2.453}, "mean_of_all_stacks": {"electron_barrier_ev": 1.305, "hole_barrier_ev": 3.057, "percent_with_a_gap": 100.0}, "partly_crystallised": false, "strongest_bragg_peak_of_the_cations": 0.216, "closest_pair_across_without_hydrogen": {"atoms": "S–O", "angstrom": 2.85}, "hydrogens_on_no_anion": 0, "quench_ps": 14.7, "structure_from_learned_potential": {"lattice_angstrom": [[10.97, 0.0, 0.0], [-5.485, 9.5, 0.0], [0.0, 0.0, 27.551]], "sites_fractional": [["W", 0.149, 0.6678, 0.0485], ["S", 0.8161, 0.3346, 0.9928], ["S", 0.8169, 0.3362, 0.1055], ["W", 0.3162, 0.0018, 0.0491], ["S", 0.9826, 0.6686, 0.9916], ["S", 0.9824, 0.6693, 0.1046], ["W", 0.1495, 0.168, 0.0484], ["S", 0.8151, 0.8348, 0.9927], ["S", 0.8169, 0.8354, 0.1056], ["W", 0.3163, 0.502, 0.0484], ["S", 0.9826, 0.1685, 0.9925], ["S", 0.9836, 0.1686, 0.1055], ["W", 0.4827, 0.8349, 0.049], ["S", 0.1489, 0.5011, 0.9918], ["S", 0.15, 0.5019, 0.1051], ["W", 0.4831, 0.3353, 0.0489], ["S", 0.15, 0.0017, 0.9922], ["S", 0.1488, 0.0017, 0.1054], ["W", 0.649, 0.6682, 0.0491], ["S", 0.3163, 0.3346, 0.9918], ["S", 0.3155, 0.3351, 0.1048], ["W", 0.8161, 0.0016, 0.049], ["S", 0.4836, 0.6691, 0.992], ["S", 0.482, 0.6681, 0.1055], ["W", 0.6489, 0.1679, 0.0491], ["S", 0.3159, 0.8351, 0.9922], ["S", 0.3148, 0.834, 0.1055], ["W", 0.8161, 0.5022, 0.0488], ["S", 0.4828, 0.1685, 0.9924], ["S", 0.4828, 0.1693, 0.1057], ["W", 0.9827, 0.8354, 0.0484], ["S", 0.6499, 0.5022, 0.9922], ["S", 0.6498, 0.5018, 0.1056], ["W", 0.9835, 0.3353, 0.049], ["S", 0.65, 0.0017, 0.9924], ["S", 0.6498, 0.0019, 0.1057], ["O", 0.3103, 0.4062, 0.7638], ["O", 0.9876, 0.9467, 0.6065], ["Zn", 0.821, 0.4335, 0.4392], ["Al", 0.7764, 0.5063, 0.5759], ["O", 0.8121, 0.9219, 0.3516], ["Al", 0.2504, 0.3725, 0.3647], ["O", 0.7941, 0.7195, 0.8778], ["O", 0.47, 0.8785, 0.5553], ["O", 0.2505, 0.0644, 0.4193], ["O", 0.8966, 0.8594, 0.7702], ["Al", 0.365, 0.0922, 0.7058], ["O", 0.6959, 0.184, 0.578], ["Zn", 0.5166, 0.2037, 0.3363], ["O", 0.714, 0.549, 0.4491], ["Al", 0.2134, 0.8474, 0.3323], ["O", 0.5845, 0.0223, 0.6452], ["O", 0.4644, 0.728, 0.3519], ["Al", 0.9, 0.3333, 0.8437], ["O", 0.3995, 0.9573, 0.7255], ["O", 0.3213, 0.7949, 0.6384], ["O", 0.4588, 0.422, 0.5988], ["Al", 0.7269, 0.5117, 0.2989], ["Al", 0.638, 0.854, 0.3735], ["Al", 0.2653, 0.1281, 0.536], ["Zn", 0.5302, 0.4492, 0.5074], ["Al", 0.9998, 0.8282, 0.558], ["Zn", 0.2552, 0.806, 0.7641], ["O", 0.2707, 0.6438, 0.7734], ["Al", 0.7188, 0.038, 0.8148], ["O", 0.2888, 0.4455, 0.3041], ["Al", 0.9934, 0.1146, 0.5828], ["Zn", 0.9064, 0.5515, 0.67], ["O", 0.1009, 0.3428, 0.7137], ["Al", 0.0357, 0.6121, 0.2558], ["O", 0.7656, 0.9128, 0.8325], ["O", 0.9296, 0.4772, 0.3747], ["O", 0.4125, 0.7291, 0.4623], ["O", 0.8631, 0.4617, 0.7337], ["Al", 0.2863, 0.9238, 0.6076], ["O", 0.9873, 0.4373, 0.278], ["O", 0.5251, 0.6202, 0.522], ["O", 0.0527, 0.055, 0.7078], ["Al", 0.4704, 0.5841, 0.5829], ["Al", 0.9224, 0.105, 0.3703], ["O", 0.5437, 0.3115, 0.4001], ["O", 0.0638, 0.5253, 0.6459], ["O", 0.2979, 0.5234, 0.6064], ["O", 0.2736, 0.1329, 0.7495], ["Al", 0.4967, 0.4826, 0.7611], ["O", 0.3688, 0.07, 0.5668], ["O", 0.7863, 0.9799, 0.5892], ["O", 0.1169, 0.1864, 0.368], ["O", 0.5052, 0.0889, 0.4618], ["O", 0.5643, 0.4665, 0.2652], ["Al", 0.7329, 0.4326, 0.779], ["O", 0.755, 0.2932, 0.8035], ["Al", 0.859, 0.2922, 0.7479], ["Al", 0.7591, 0.7464, 0.8175], ["Al", 0.4251, 0.1843, 0.441], ["O", 0.951, 0.1621, 0.5265], ["Al", 0.8527, 0.0206, 0.4875], ["O", 0.5168, 0.2221, 0.6732], ["O", 0.1073, 0.9793, 0.5129], ["Zn", 0.3015, 0.6312, 0.3108], ["O", 0.582, 0.6502, 0.7904], ["O", 0.0792, 0.6101, 0.1963], ["Al", 0.3714, 0.36, 0.2758], ["Al", 0.2559, 0.3379, 0.615], ["O", 0.5921, 0.7189, 0.6186], ["O", 0.0558, 0.2618, 0.6218], ["O", 0.3671, 0.0112, 0.3452], ["Al", 0.6312, 0.9953, 0.5837], ["Al", 0.7842, 0.8258, 0.6121], ["Al", 0.8448, 0.7222, 0.4647], ["O", 0.3347, 0.3075, 0.2171], ["O", 0.417, 0.4663, 0.3997], ["O", 0.2385, 0.9947, 0.6586], ["O", 0.0662, 0.1139, 0.8108], ["O", 0.7709, 0.2613, 0.4706], ["O", 0.7863, 0.8354, 0.6775], ["O", 0.2031, 0.7502, 0.3847], ["O", 0.558, 0.3705, 0.7715], ["O", 0.7174, 0.4263, 0.6347], ["O", 0.3832, 0.252, 0.4925], ["O", 0.7103, 0.596, 0.3504], ["Al", 0.0973, 0.0055, 0.7739], ["O", 0.1154, 0.8486, 0.7786], ["Al", 0.2142, 0.0878, 0.356], ["Zn", 0.3909, 0.9074, 0.4117], ["O", 0.5948, 0.9797, 0.3954], ["Al", 0.4605, 0.8852, 0.681], ["O", 0.1206, 0.7958, 0.5871], ["Al", 0.6731, 0.0891, 0.447], ["O", 0.8765, 0.2063, 0.3371], ["O", 0.5171, 0.7816, 0.7106], ["Al", 0.9444, 0.7315, 0.7543], ["Zn", 0.8517, 0.9839, 0.7274], ["O", 0.8897, 0.6205, 0.2745], ["Al", 0.1355, 0.909, 0.4565], ["O", 0.5293, 0.9277, 0.8172], ["Al", 0.4108, 0.6286, 0.4086], ["O", 0.8299, 0.2631, 0.6784], ["O", 0.8634, 0.0894, 0.4302], ["O", 0.98, 0.7491, 0.6908], ["O", 0.3464, 0.2412, 0.3234], ["O", 0.5557, 0.5321, 0.6971], ["O", 0.2175, 0.5089, 0.3903], ["O", 0.1975, 0.7224, 0.2882], ["Al", 0.6705, 0.2215, 0.6442], ["O", 0.9751, 0.8219, 0.4221], ["O", 0.0297, 0.5378, 0.4612], ["O", 0.849, 0.1577, 0.8583], ["Zn", 0.4753, 0.7433, 0.7811], ["O", 0.2505, 0.8502, 0.4754], ["Al", 0.6066, 0.7074, 0.6829], ["Al", 0.596, 0.497, 0.3982], ["O", 0.0977, 0.9172, 0.3309], ["Al", 0.0095, 0.3508, 0.6619], ["Al", 0.9373, 0.0523, 0.8554], ["O", 0.6484, 0.3943, 0.5357], ["O", 0.2093, 0.6467, 0.5435], ["Zn", 0.8672, 0.2897, 0.5323], ["O", 0.9192, 0.4801, 0.5574], ["O", 0.6118, 0.7274, 0.4215], ["Al", 0.045, 0.6087, 0.5183], ["Al", 0.2119, 0.629, 0.6088], ["O", 0.6683, 0.9665, 0.493], ["Al", 0.208, 0.2467, 0.7233], ["Al", 0.5996, 0.7767, 0.4834], ["Zn", 0.8967, 0.7982, 0.3538], ["Al", 0.8642, 0.3514, 0.328], ["O", 0.19, 0.1996, 0.5721], ["Al", 0.5143, 0.3825, 0.6563], ["O", 0.0142, 0.3793, 0.7934], ["Al", 0.0972, 0.5718, 0.4027], ["Al", 0.054, 0.9254, 0.6662], ["O", 0.8121, 0.6126, 0.7933], ["O", 0.9613, 0.7106, 0.5069], ["Zn", 0.5567, 0.1889, 0.5309], ["O", 0.7007, 0.3394, 0.3113], ["O", 0.789, 0.1017, 0.7566], ["O", 0.7982, 0.8362, 0.4947], ["O", 0.8208, 0.6922, 0.5846], ["O", 0.976, 0.9964, 0.9083], ["Al", 0.3446, 0.7907, 0.51], ["O", 0.3143, 0.2989, 0.6703], ["Al", 0.1803, 0.4598, 0.7657], ["O", 0.9408, 0.4614, 0.8858], ["H", 0.1586, 0.6892, 0.1815], ["H", 0.0269, 0.3838, 0.2647], ["H", 0.2506, 0.2756, 0.1981], ["H", 0.5706, 0.4605, 0.2302], ["H", 0.9216, 0.8937, 0.9076], ["H", 0.4975, 0.9016, 0.8503], ["H", 0.9081, 0.4369, 0.9185], ["H", 0.8221, 0.6498, 0.8812]]}, "structure_after_r2scan": {"lattice_angstrom": [[10.97, 0.0, 0.0], [-5.485, 9.5, 0.0], [0.0, 0.0, 27.551]], "sites_fractional": [["W", 0.1253, 0.6611, 0.0479], ["S", 0.7923, 0.3281, 0.9913], ["S", 0.793, 0.3289, 0.1049], ["W", 0.2929, 0.9953, 0.0484], ["S", 0.959, 0.6619, 0.9906], ["S", 0.9586, 0.6623, 0.1044], ["W", 0.1257, 0.1612, 0.0475], ["S", 0.7913, 0.8279, 0.9914], ["S", 0.793, 0.8287, 0.105], ["W", 0.2926, 0.495, 0.0474], ["S", 0.9593, 0.1622, 0.9909], ["S", 0.9598, 0.1618, 0.1049], ["W", 0.4596, 0.8282, 0.048], ["S", 0.1259, 0.4949, 0.9907], ["S", 0.1266, 0.4946, 0.1045], ["W", 0.4594, 0.3281, 0.048], ["S", 0.1277, 0.9951, 0.9912], ["S", 0.1255, 0.9951, 0.105], ["W", 0.6258, 0.6616, 0.0482], ["S", 0.2928, 0.3279, 0.9906], ["S", 0.292, 0.3283, 0.1043], ["W", 0.7929, 0.9953, 0.0479], ["S", 0.46, 0.6622, 0.9908], ["S", 0.4586, 0.6609, 0.1049], ["W", 0.6256, 0.1614, 0.0481], ["S", 0.2927, 0.8286, 0.9912], ["S", 0.2924, 0.8276, 0.1049], ["W", 0.7925, 0.4955, 0.0479], ["S", 0.459, 0.1612, 0.9911], ["S", 0.4597, 0.1622, 0.1053], ["W", 0.9593, 0.8288, 0.0476], ["S", 0.6258, 0.4952, 0.991], ["S", 0.6258, 0.4947, 0.1051], ["W", 0.9598, 0.3285, 0.048], ["S", 0.6259, 0.995, 0.9909], ["S", 0.6261, 0.995, 0.105], ["O", 0.3134, 0.4086, 0.7636], ["O", 0.993, 0.9461, 0.607], ["Zn", 0.8334, 0.4392, 0.4371], ["Al", 0.7817, 0.5057, 0.5749], ["O", 0.8197, 0.9243, 0.3515], ["Al", 0.2675, 0.3706, 0.3624], ["O", 0.79, 0.7186, 0.8778], ["O", 0.4839, 0.8574, 0.5551], ["O", 0.2605, 0.0649, 0.4196], ["O", 0.9022, 0.863, 0.7712], ["Al", 0.3688, 0.0954, 0.7065], ["O", 0.6993, 0.181, 0.577], ["Zn", 0.528, 0.2086, 0.3367], ["O", 0.7298, 0.5518, 0.4475], ["Al", 0.2222, 0.8522, 0.3322], ["O", 0.5885, 0.0227, 0.6444], ["O", 0.4755, 0.7307, 0.3518], ["Al", 0.9042, 0.3358, 0.8432], ["O", 0.4054, 0.9613, 0.7252], ["O", 0.3262, 0.7977, 0.6392], ["O", 0.4621, 0.4283, 0.5975], ["Al", 0.7358, 0.5163, 0.299], ["Al", 0.6464, 0.8577, 0.3738], ["Al", 0.2703, 0.1233, 0.5379], ["Zn", 0.5191, 0.4415, 0.5152], ["Al", 0.0047, 0.825, 0.559], ["Zn", 0.2623, 0.8113, 0.7649], ["O", 0.2736, 0.6459, 0.7724], ["Al", 0.7185, 0.0406, 0.8154], ["O", 0.301, 0.4531, 0.3026], ["Al", 0.9994, 0.1147, 0.5828], ["Zn", 0.907, 0.5523, 0.6709], ["O", 0.1068, 0.3453, 0.7125], ["Al", 0.0442, 0.6172, 0.2563], ["O", 0.7664, 0.915, 0.8313], ["O", 0.9446, 0.4842, 0.3728], ["O", 0.4161, 0.7303, 0.4617], ["O", 0.8582, 0.4569, 0.7333], ["Al", 0.284, 0.9237, 0.6113], ["O", 0.9933, 0.4392, 0.2761], ["O", 0.5266, 0.6208, 0.5226], ["O", 0.0558, 0.0593, 0.7087], ["Al", 0.4722, 0.5942, 0.5838], ["Al", 0.9317, 0.1076, 0.3699], ["O", 0.553, 0.311, 0.401], ["O", 0.0642, 0.5259, 0.6468], ["O", 0.2997, 0.5271, 0.6077], ["O", 0.2778, 0.1372, 0.7498], ["Al", 0.4995, 0.4834, 0.761], ["O", 0.3729, 0.0636, 0.5688], ["O", 0.7938, 0.9815, 0.5898], ["O", 0.1238, 0.1861, 0.3679], ["O", 0.5159, 0.0917, 0.4632], ["O", 0.5743, 0.4698, 0.2642], ["Al", 0.7343, 0.4337, 0.7799], ["O", 0.7564, 0.2939, 0.8042], ["Al", 0.8568, 0.2913, 0.7477], ["Al", 0.7611, 0.7485, 0.8174], ["Al", 0.434, 0.1847, 0.4418], ["O", 0.9586, 0.1616, 0.5261], ["Al", 0.8601, 0.0207, 0.4869], ["O", 0.519, 0.2227, 0.6722], ["O", 0.1134, 0.9757, 0.5143], ["Zn", 0.3102, 0.6337, 0.3115], ["O", 0.5863, 0.6526, 0.7891], ["O", 0.0854, 0.6223, 0.1964], ["Al", 0.3823, 0.3663, 0.2753], ["Al", 0.2594, 0.3413, 0.6146], ["O", 0.5995, 0.7211, 0.6202], ["O", 0.06, 0.2637, 0.6211], ["O", 0.3661, 0.0264, 0.3394], ["Al", 0.6371, 0.9925, 0.5836], ["Al", 0.7901, 0.8264, 0.6124], ["Al", 0.8519, 0.7232, 0.4657], ["O", 0.3387, 0.2932, 0.2193], ["O", 0.4292, 0.4691, 0.4006], ["O", 0.2371, 0.9957, 0.6609], ["O", 0.0692, 0.1167, 0.812], ["O", 0.7837, 0.2666, 0.4683], ["O", 0.7958, 0.8386, 0.6782], ["O", 0.218, 0.7584, 0.3853], ["O", 0.5594, 0.371, 0.7725], ["O", 0.7203, 0.425, 0.6335], ["O", 0.3881, 0.2462, 0.4945], ["O", 0.7161, 0.5977, 0.3507], ["Al", 0.1036, 0.0107, 0.7753], ["O", 0.1223, 0.8539, 0.7797], ["Al", 0.2263, 0.0897, 0.3553], ["Zn", 0.3996, 0.8974, 0.4175], ["O", 0.5991, 0.9826, 0.3952], ["Al", 0.4672, 0.8877, 0.6815], ["O", 0.1226, 0.7919, 0.59], ["Al", 0.6849, 0.0937, 0.4459], ["O", 0.8808, 0.2075, 0.3379], ["O", 0.525, 0.7855, 0.7111], ["Al", 0.9507, 0.7355, 0.7563], ["Zn", 0.8559, 0.9875, 0.7292], ["O", 0.8992, 0.6259, 0.2757], ["Al", 0.1455, 0.9115, 0.4567], ["O", 0.5285, 0.9288, 0.8171], ["Al", 0.4216, 0.6296, 0.408], ["O", 0.8322, 0.262, 0.6778], ["O", 0.869, 0.0889, 0.4297], ["O", 0.9833, 0.7494, 0.6928], ["O", 0.3545, 0.2605, 0.3278], ["O", 0.5614, 0.533, 0.697], ["O", 0.2305, 0.512, 0.3884], ["O", 0.2049, 0.7234, 0.2895], ["Al", 0.6736, 0.2216, 0.6433], ["O", 0.9839, 0.8244, 0.4238], ["O", 0.0423, 0.5415, 0.4599], ["O", 0.8512, 0.1599, 0.8581], ["Zn", 0.478, 0.7444, 0.7817], ["O", 0.26, 0.8532, 0.4779], ["Al", 0.6156, 0.7104, 0.6844], ["Al", 0.6061, 0.4963, 0.399], ["O", 0.1019, 0.917, 0.3323], ["Al", 0.0119, 0.3509, 0.6615], ["Al", 0.9372, 0.0535, 0.8557], ["O", 0.6524, 0.3947, 0.5349], ["O", 0.2107, 0.6447, 0.5444], ["Zn", 0.873, 0.287, 0.5309], ["O", 0.9224, 0.4755, 0.5565], ["O", 0.6201, 0.7343, 0.4231], ["Al", 0.048, 0.6038, 0.5175], ["Al", 0.2113, 0.632, 0.6098], ["O", 0.6774, 0.9717, 0.4924], ["Al", 0.2122, 0.2498, 0.7225], ["Al", 0.6041, 0.78, 0.4851], ["Zn", 0.904, 0.8005, 0.3546], ["Al", 0.8746, 0.3551, 0.3271], ["O", 0.197, 0.1995, 0.573], ["Al", 0.5184, 0.3849, 0.6552], ["O", 0.0152, 0.3794, 0.7917], ["Al", 0.1114, 0.5758, 0.4015], ["Al", 0.0514, 0.925, 0.6682], ["O", 0.8159, 0.6145, 0.7937], ["O", 0.9646, 0.7062, 0.5085], ["Zn", 0.5643, 0.1898, 0.5301], ["O", 0.7102, 0.3442, 0.3119], ["O", 0.7863, 0.1014, 0.7564], ["O", 0.8041, 0.8365, 0.4961], ["O", 0.8258, 0.6915, 0.5854], ["O", 0.9716, 0.9932, 0.9081], ["Al", 0.3489, 0.7856, 0.5118], ["O", 0.3196, 0.3025, 0.6697], ["Al", 0.1824, 0.4612, 0.7647], ["O", 0.9521, 0.4703, 0.8829], ["H", 0.1649, 0.7021, 0.1821], ["H", 0.0263, 0.3845, 0.2592], ["H", 0.2536, 0.2566, 0.2011], ["H", 0.5826, 0.4631, 0.2294], ["H", 0.9146, 0.8906, 0.9073], ["H", 0.4912, 0.9081, 0.8496], ["H", 0.9232, 0.4581, 0.9162], ["H", 0.8189, 0.6497, 0.8818]]}, "definitions": "The barrier for holes is the channel's valence edge less the insulator's, and that for electrons is the insulator's conduction edge less the channel's. By our own rule, the glass's valence edge passes over one filled level for every 20 anions, which in oxides usually puts it 0.2 to 0.7 eV under the highest, and with nitrogen can put it further. Its conduction edge passes over up to as many empty levels that are spread over fewer than ten atoms.", "run_times": ["r²SCAN and HSE06 on the channel in our DFT code, 2 runs (3 to 12 atoms): 22 to 28 s each on 16 vCPUs (AMD EPYC, Intel Xeon).", "melt, quench and vibrations of the glass with PET-MAD, 6 runs (132 atoms): 2,350 to 3,470 s each on 4 vCPUs (AMD EPYC).", "r²SCAN relaxation of the glass in our DFT code, 6 runs (132 atoms): 108 to 522 s each on 16 vCPUs (AMD EPYC, Intel Xeon).", "levels of the glass in our DFT code, once with HSE06 and twice with dielectric-dependent PBE0, 6 runs (132 atoms): 245 to 534 s each on 16 vCPUs (AMD EPYC, Intel Xeon).", "melt and quench of the film with PET-MAD, 16 runs (156 atoms): 2,107 to 2,993 s each on 4 vCPUs (AMD EPYC).", "relaxation of the sheet on the film with PET-MAD and D3, 16 runs (192 atoms): 374 to 849 s each on 4 vCPUs (AMD EPYC).", "r²SCAN+rVV10 relaxation of the stack in our DFT code, 16 runs (192 atoms): 47 to 209 s each on 16 vCPUs (AMD EPYC, Intel Xeon)."]}